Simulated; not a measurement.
{"step": "Si–H + H on an anion → bare Si + H₂, in a cell of charge +1", "site": "a dangling bond on Si, backed by two O and one Si", "place": "1.4 Å into the amorphous SiO₂ from interface 1, Si(111) under SiO₂", "stack": "SiO₂ on Si(111)", "series": ["H that takes the H off one passivated site (at H147, a dangling bond on Si, backed by two O and one Si) in a stack of SiO₂ on Si(111), by that H"], "model": "The clean cell has 273 atoms and is 11.5 × 13.3 Å in the plane. It repeats 18 Å of Si and 12 Å of amorphous SiO₂, with no vacuum. In the plane the Si has r²SCAN's lattice constant (a = 5.444 Å). The film is one small, fully bonded network of about 2.3 g/cm³, which stands in for the glass. The channel's atoms with one, two and three bonds to O number 10, 1 and 0 at interface 1, and 10, 0 and 0 at interface 2. The cell is one of 48 networks that were annealed by switching bonds under a model of springs, with six H atoms on chosen sorts of site. The learned potential PET-MAD relaxed the lowest, and r²SCAN chose among eight for a low energy, a clean gap, a small field in the channel and a usual density. The cell was aged until 47 anneals and pushes with PET-MAD proposed nothing that r²SCAN put 0.01 eV lower. r²SCAN then relaxed its atoms and its period. A real interface has many local structures, and this is only one.", "method": "Plane-wave PAW DFT in our DFT code, with waves that fade out about a cutoff of 510 eV and end at 561, the one k-point (¼, ¼, ¼) and 0.01 eV of Gaussian smearing. A model of springs sketched routes for this step, with its possible partners and the sides from which they meet. A learned potential followed those, and proposed 4 routes. The meta-GGA r²SCAN took a single point at each one's top, and relaxed the ends of the lowest 3, with all atoms free in a fixed lattice. It ran a climbing-image nudged elastic band of five inner images on 2 of them, and the one with about the lowest top is given, with a preference for the named bonds and for low ends. The screened hybrid HSE06 then relaxed that route's ends and band again. The values in the double range-separated hybrid HISS are single points on HSE06's structures. A charge's periodic images are removed by this study's own solution of Komsa and Pasquarello's model for layered dielectrics. A band edge is the bulk's in the same functional, lined up by the potential in its layer. Every functional's start, top and end were solved with a search for lower electronic states. This is one step at one site of one model, and another mechanism can be lower. The energies have no vibrations, tunnelling or temperature.", "known_errors": "Against 10 measured activation energies of H₂'s reaction with dangling bonds and of the H's loss, with zero-point terms, HSE06 was 0.35 eV off on average (16% of their size). That missed our marks, but beat predicting no change between like cases. The others' mean misses were: HISS 0.36 eV (17%), r²SCAN 0.39 eV (18%). At the Si and Ge of a channel, its barriers counted from H₂ in the gas were on average 0.33 eV too low (21%), and its energies to free an H atom 0.48 eV too high (18%). Some of the measured barriers count from H₂ dissolved in the oxide, which could move that first error by 0.1 eV (6%) either way. Those are all in Si, SiGe, SiC or SiO₂, and no other material's, passivant's or step's energy was checked. This stack's HSE06 barrier for holes from Si into amorphous SiO₂, as a mean over its interfaces, is 0.90 eV (20%) under the median of 4 laboratories' measurements. This stack's HSE06 barrier for electrons from the valence edge of Si into amorphous SiO₂, as a mean over its interfaces, is 0.34 eV (8%) under the median of 2 laboratories' measurements. In 162 cases drawn at random, a wider search from another seed found a top over 0.1 eV lower in r²SCAN for 11, by up to 1.05 eV (65% of its barrier). In 124 cases, VASP's r²SCAN barrier on the same structures differed by 0.01 eV on average (0.9%). A site alone was relaxed once from the clean stack's structure, with no search for lower forms. ", "notes": ["In r²SCAN another route's start, with the reactants placed otherwise, lies 0.30 eV under this one's, so the barrier from there is that much higher."], "conventions": "The reaction energy is the end's less the start's. Each is this route's own local minimum, with the reactants or the products side by side, and their lowest form can lie well under it. Atoms keep their numbers in the clean stack, but for added ones and the site's own H, which follow those, and z runs across the layers. Each near atom is given in one periodic image, so a bond may cross the cell's edge. An IAO charge is an atom's charge in our DFT code's intrinsic atomic orbitals. This thin cell's gap is wider than the bulk's, so it can hold a carrier on atoms that it would leave in a thick layer.", "bonds_in_HSE06": {"broken": ["Si146–H274", "O244–H275"], "formed": ["H274–H275"]}, "barrier_eV": {"HSE06": 0.75, "HISS": 0.89, "r²SCAN": 0.61}, "reverse_barrier_eV": {"HSE06": 0.55, "HISS": 0.63, "r²SCAN": 0.51}, "reaction_energy_eV": {"HSE06": 0.2, "HISS": 0.25, "r²SCAN": 0.1}, "eV over the neutral dangling bond alone, H₂ in the gas and a hole at the valence edge of Si": {"start": {"HSE06": -0.93, "HISS": -1.17, "r²SCAN": -0.54}, "top": {"HSE06": -0.18, "HISS": -0.29, "r²SCAN": 0.07}, "end": {"HSE06": -0.73, "HISS": -0.92, "r²SCAN": -0.44}}, "agreement_of_the_functionals": {"spread_of_the_barrier": "0.28 eV, or 37% of HSE06's barrier", "all_give_the_reaction_energy_one_sign": true}, "paths": {"HSE06": {"distance_along_it_angstrom": [0.0, 0.69, 1.33, 1.98, 2.61, 3.24, 3.38], "uncorrected_energy_eV": [0.0, 0.06, 0.75, 0.41, 0.25, 0.2, 0.2], "lengths_angstrom": {"Si146–H274": [1.5, 1.51, 1.76, 2.12, 2.3, 2.25, 2.23], "O244–H275": [0.97, 0.98, 1.38, 1.96, 2.35, 2.7, 2.75], "H274–H275": [2.01, 1.69, 0.93, 0.76, 0.76, 0.76, 0.76]}}, "r²SCAN": {"distance_along_it_angstrom": [0.0, 0.63, 1.28, 1.9, 2.44, 3.18, 3.35], "uncorrected_energy_eV": [0.0, 0.04, 0.61, 0.32, 0.17, 0.1, 0.1], "lengths_angstrom": {"Si146–H274": [1.51, 1.52, 1.76, 2.09, 2.3, 2.3, 2.3], "O244–H275": [0.98, 0.99, 1.38, 1.93, 2.26, 2.67, 2.73], "H274–H275": [1.99, 1.72, 0.94, 0.76, 0.75, 0.76, 0.76]}}}, "hydrogen's_vibrations_in_r²SCAN": {"moving_atoms_with_all_others_held": ["H274", "H275"], "harmonic_modes_per_cm": {"start": [388, 761, 816, 1107, 2013, 3427], "top": ["514i", 602, 863, 1212, 1223, 1770], "end": [279, 293, 373, 389, 688, 4121]}, "zero_point_energy_to_add_eV": {"barrier": {"H": -0.176, "D": -0.125}, "reverse_barrier": {"H": -0.029, "D": -0.021}, "reaction_energy": {"H": -0.147, "D": -0.104}}}, "rates": {"about": "Estimates as (kT/h) exp(−barrier/kT), with any zero-point term above, and with no entropy or tunnelling. They are for atoms that already lie as at that end, so the supply of a reactant isn't in them. A barrier under 0.15 eV has none, nor has a path with no top between its ends, or an end that is held or that lies over a dip. The isotope ratio is from the harmonic partition functions of the modes above. An error of 0.1 eV is a factor of 18 at 125 °C, and of 6 at 400 °C.", "forward at 125 °C": {"log10_per_second": {"HSE06": 5.7, "HISS": 3.9, "r²SCAN": 7.4}, "spread_in_decades": 3.5, "rate_over_that_with_D_for_every_moving_H": 5.1}, "forward at 400 °C": {"log10_per_second": {"HSE06": 8.8, "HISS": 7.8, "r²SCAN": 9.9}, "spread_in_decades": 2.1, "rate_over_that_with_D_for_every_moving_H": 2.8}, "reverse at 125 °C": {"log10_per_second": {"HSE06": 6.3, "HISS": 5.3, "r²SCAN": 6.8}, "spread_in_decades": 1.5, "rate_over_that_with_D_for_every_moving_H": 2.4}, "reverse at 400 °C": {"log10_per_second": {"HSE06": 9.2, "HISS": 8.6, "r²SCAN": 9.5}, "spread_in_decades": 0.9, "rate_over_that_with_D_for_every_moving_H": 2.1}}, "electrons_in_HSE06": {"gap of Si, eV": 1.13, "start": {"iao_charges": {"H274": -0.2, "H275": 0.44, "Si146": 1.2, "O244": -0.73}}, "top": {"iao_charges": {"H274": -0.17, "H275": 0.26, "Si146": 1.32, "O244": -0.8}}, "end": {"iao_charges": {"H274": 0.09, "H275": 0.01, "Si146": 1.35, "O244": -0.9}}}, "ends_in_HSE06": {"start": [{"atom": "H274", "bonds_angstrom": {"Si146": 1.504}}, {"atom": "H275", "bonds_angstrom": {"O244": 0.974}}, {"atom": "Si146", "bonds_angstrom": {"H274": 1.504, "O256": 1.633, "O199": 1.645, "Si135": 2.335}, "bond_angles_degrees": [106.6, 106.8, 108.0, 109.0, 111.2, 115.1]}, {"atom": "O244", "bonds_angstrom": {"H275": 0.974, "Si181": 1.746, "Si134": 1.886}, "bond_angles_degrees": [113.1, 113.8, 132.9]}], "end": [{"atom": "H274", "bonds_angstrom": {"H275": 0.765}}, {"atom": "H275", "bonds_angstrom": {"H274": 0.765}}, {"atom": "Si146", "bonds_angstrom": {"O256": 1.593, "O199": 1.595, "Si135": 2.314}, "bond_angles_degrees": [116.2, 119.2, 121.7]}, {"atom": "O244", "bonds_angstrom": {"Si181": 1.628, "Si134": 1.669}, "bond_angles_degrees": [136.5]}]}, "near_atoms_in_HSE06_angstrom": {"start": {"H275": [0.2, -0.67, 0.02], "H274": [-0.04, 1.28, 0.46], "O244": [0.28, -1.44, -0.57], "Si134": [0.62, -0.99, -2.37], "Si146": [-1.07, 2.32, 0.11], "Si181": [-0.02, -2.95, 0.24], "O199": [-2.51, 1.78, 0.68], "O243": [-1.07, -2.61, 1.38], "O217": [-2.99, -0.58, -0.49], "Si126": [-1.26, 0.24, -3.02], "Si178": [-3.24, 0.32, 0.84], "O265": [1.49, -1.53, 2.74], "O220": [-2.61, -0.35, 2.14], "Si135": [-1.26, 2.45, -2.21], "O229": [1.37, -3.38, 0.89], "O256": [-0.57, 3.75, 0.74], "O152": [0.18, 2.31, 3.22], "O240": [-0.65, -4.01, -0.76], "O235": [2.92, 2.96, -0.46], "H153": [-0.59, 2.73, 3.59], "Si121": [0.73, -3.17, -3.23], "Si162": [1.34, 1.85, 4.25], "Si136": [-1.16, -4.2, -2.35], "Si174": [0.4, 5.06, 0.79], "O232": [-3.21, 5.47, -0.41]}, "top, those over 0.1 Å from the start": {"H275": [0.0, 0.0, 0.0], "H274": [-0.08, 0.89, 0.27], "O244": [0.22, -1.24, -0.57], "Si134": [0.6, -0.98, -2.26], "Si146": [-1.14, 2.27, 0.0], "Si181": [-0.02, -2.73, 0.2], "O199": [-2.45, 1.66, 0.71], "O220": [-2.7, -0.44, 2.18], "Si135": [-1.26, 2.41, -2.31], "O229": [1.39, -3.19, 0.83], "O256": [-0.45, 3.53, 0.72], "O240": [-0.65, -3.86, -0.74], "H153": [-0.62, 2.57, 3.57], "Si174": [0.43, 4.94, 0.8]}, "end, those over 0.1 Å from the start": {"H275": [0.14, 1.08, 0.4], "H274": [0.2, 1.42, 1.08], "Si134": [0.63, -1.05, -2.21], "Si146": [-1.33, 2.63, -0.02], "Si181": [0.0, -2.84, 0.19], "Si135": [-1.24, 2.44, -2.33], "O152": [0.2, 2.22, 3.17], "H153": [-0.63, 2.54, 3.53]}}, "other_routes_in_r²SCAN": ["Its top lies 0.13 eV over the given one's."], "run_times": ["r²SCAN relaxation in our DFT code (273 atoms): 68 s on 16 vCPUs (AMD EPYC).", "r²SCAN single point with a search for lower states in our DFT code, 5 runs (272 to 274 atoms): 159 to 379 s each on 16 vCPUs (AMD EPYC, AMD EPYC 9755, Intel Xeon).", "sketches of the reaction's routes from a model of springs: 4 s on 2 vCPUs (AMD EPYC).", "searches for saddles and their ends with a learned potential, and not DFT (274 atoms): 24 s on one shared H100.", "r²SCAN single point in our DFT code, 4 runs (274 atoms): 40 to 115 s each on 16 vCPUs (AMD EPYC, Intel Xeon).", "r²SCAN relaxation of a reaction's end in our DFT code, 7 runs (272 to 274 atoms): 186 to 550 s each on 16 vCPUs (AMD EPYC, Intel Xeon).", "r²SCAN elastic band in our DFT code, 2 runs (274 atoms): 1,258 to 2,568 s each on 16 vCPUs (Intel Xeon).", "HSE06 relaxation in our DFT code (273 atoms): 340 s on 16 vCPUs (AMD EPYC).", "HSE06 single point with a search for lower states in our DFT code (273 atoms): 35 s on one H200.", "HSE06 relaxation of a reaction's end in our DFT code, 2 runs (274 atoms): 279 to 681 s each on 16 vCPUs (Intel Xeon).", "HSE06 elastic band in our DFT code (274 atoms): 4,294 s on 32 vCPUs (Intel Xeon).", "HSE06 single point with a search for lower states in our DFT code, 4 runs (272 to 274 atoms): 36 to 47 s each on one H100.", "HSE06 relaxation of a reaction's end in our DFT code (272 atoms): 24 s on one H200.", "HISS single point with a search for lower states in our DFT code, 4 runs (272 to 274 atoms): 51 to 90 s each on one H100.", "HISS single point with a search for lower states in our DFT code (273 atoms): 85 s on one H200.", "r²SCAN displacements of hydrogen in our DFT code, 3 runs (274 atoms): 446 to 1,131 s each on 16 vCPUs (AMD EPYC 9755, Intel Xeon, Intel Xeon 6975P-C)."]}